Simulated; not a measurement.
{"series": "interstitial H beside site 161 in a stack of Al₀.₂₅Ga₀.₇₅N on GaN(0001), and in stacks of the same bonding, by the barrier's share of Al", "what_changes": "the barrier's share of Al", "about": "These values are gathered from the members' own records, and the series may have further members that aren't given here. A pair of members is compared in the methods that have both. The methods disagree on it if two put it in opposite orders, each by more than any stated margin, and it's otherwise too close to tell if one is within that margin. Signs are counted likewise. A percentage is null where the mean size is within the margin. Agreement between methods doesn't show that they're right.", "quantities": [{"quantity": "the formation energy of charge +1, in eV, with atoms exchanged with their elements and the Fermi level at the valence edge that each member names", "methods_and_checks": ["Plane-wave PAW DFT, with waves that fade out about a cutoff of 510 eV and end at 561, the one k-point (¼, ¼, ¼) and 0.01 eV of Gaussian smearing. The meta-GGA r²SCAN and the screened hybrid HSE06 each relaxed all the atoms, at a fixed lattice. Each cell is a periodic stack of 200 to 350 atoms or so, and a charge's images are corrected for in a model of layered dielectrics. Each charge has the lowest form that a search found near that site with the charge kept at the defect. Where a level lies outside the stack's gap, one of its charges is only metastable, and may lie several eV over a form that gives its carrier to the bands. A layer's band edges are calculated apart, in the same functional on a k-mesh, and lined up by the potential at its inner atoms. They are the bulk material's, and lack a thin layer's confinement, though a monolayer's are those of the lone sheet. A crystal's have r²SCAN's shift from spin–orbit coupling, which nothing else has, and a glass's lie in the tails of its bands. Against 10 measured levels of dangling bonds at Si and SiC under SiO₂, HSE06 was 0.58 eV off on average (28% of the gap). That failed our check, as it did no better between like cases than predicting no change. On Si its +1/0 levels were on average 0.31 eV too low (28%), and its 0/−1 levels 0.13 eV too high (12%). On SiC those of a C adatom over a second-layer C, which may not be the measured centre, were 2.01 eV too high (62%). Against 46 measured levels of main-group defects in bulk crystals, placed in the middle of such stacks' channels, HSE06 gave a value for 43, and was 0.13 eV off on average (7% of the gap). That missed our marks, but beat predicting no change between like cases. Against 24 measured levels of transition metals placed likewise, HSE06 was 0.18 eV off on average (13% of the gap). That passed our check. Against 7 measured valence offsets of heterojunctions, HSE06 was 0.12 eV off on average (23% of their size). That missed our marks, but beat predicting no change between like cases. HSE06's isotropic hyperfine couplings were a median of 22% from 9 measured ones. That missed our marks, but beat predicting no change between like cases."], "members": [{"member": "25%: interstitial H, 0.2 Å into the Al₀.₂₅Ga₀.₇₅N from interface 1, the Ga face, (0001), of GaN under Al₀.₂₅Ga₀.₇₅N (started beside N161), from the valence edge of GaN", "HSE06": -0.62, "HISS": -1.08, "r²SCAN": -0.02}, {"member": "50%: interstitial H, 0.2 Å into the Al₀.₅Ga₀.₅N from interface 1, the Ga face, (0001), of GaN under Al₀.₅Ga₀.₅N (started beside N161), from the valence edge of GaN", "HSE06": -0.68, "HISS": -1.15, "r²SCAN": -0.07}], "agreement": {"margin": 0.05, "all methods": {"on_each_member's_sign": {"agree": 1, "disagree": 0, "too_close_to_tell": 1}, "on_each_pair's_order": {"agree": 0, "disagree": 0, "too_close_to_tell": 1}}, "HISS against HSE06": {"on_each_member's_sign": {"agree": 2, "disagree": 0}, "on_each_pair's_order": {"agree": 1, "disagree": 0}, "mean_difference": -0.465, "mean_absolute_difference_as_percent_of_the_mean_size": 71.5, "mean_absolute_difference_in_changes_between_members_as_percent_of_their_mean_size": 16.7}, "r²SCAN against HSE06": {"on_each_member's_sign": {"agree": 1, "disagree": 0, "too_close_to_tell": 1}, "on_each_pair's_order": {"agree": 0, "disagree": 0, "too_close_to_tell": 1}, "mean_difference": 0.605, "mean_absolute_difference_as_percent_of_the_mean_size": 93.1, "mean_absolute_difference_in_changes_between_members_as_percent_of_their_mean_size": 16.7}}}, {"quantity": "the formation energy of charge −1, in eV, with atoms exchanged with their elements and the Fermi level at the valence edge that each member names", "methods_and_checks": ["Plane-wave PAW DFT, with waves that fade out about a cutoff of 510 eV and end at 561, the one k-point (¼, ¼, ¼) and 0.01 eV of Gaussian smearing. The meta-GGA r²SCAN and the screened hybrid HSE06 each relaxed all the atoms, at a fixed lattice. Each cell is a periodic stack of 200 to 350 atoms or so, and a charge's images are corrected for in a model of layered dielectrics. Each charge has the lowest form that a search found near that site with the charge kept at the defect. Where a level lies outside the stack's gap, one of its charges is only metastable, and may lie several eV over a form that gives its carrier to the bands. A layer's band edges are calculated apart, in the same functional on a k-mesh, and lined up by the potential at its inner atoms. They are the bulk material's, and lack a thin layer's confinement, though a monolayer's are those of the lone sheet. A crystal's have r²SCAN's shift from spin–orbit coupling, which nothing else has, and a glass's lie in the tails of its bands. Against 10 measured levels of dangling bonds at Si and SiC under SiO₂, HSE06 was 0.58 eV off on average (28% of the gap). That failed our check, as it did no better between like cases than predicting no change. On Si its +1/0 levels were on average 0.31 eV too low (28%), and its 0/−1 levels 0.13 eV too high (12%). On SiC those of a C adatom over a second-layer C, which may not be the measured centre, were 2.01 eV too high (62%). Against 46 measured levels of main-group defects in bulk crystals, placed in the middle of such stacks' channels, HSE06 gave a value for 43, and was 0.13 eV off on average (7% of the gap). That missed our marks, but beat predicting no change between like cases. Against 24 measured levels of transition metals placed likewise, HSE06 was 0.18 eV off on average (13% of the gap). That passed our check. Against 7 measured valence offsets of heterojunctions, HSE06 was 0.12 eV off on average (23% of their size). That missed our marks, but beat predicting no change between like cases. HSE06's isotropic hyperfine couplings were a median of 22% from 9 measured ones. That missed our marks, but beat predicting no change between like cases."], "members": [{"member": "25%: interstitial H, 2.3 Å into the Al₀.₂₅Ga₀.₇₅N from interface 1, the Ga face, (0001), of GaN under Al₀.₂₅Ga₀.₇₅N (started beside N161), from the valence edge of GaN", "HSE06": 4.96, "HISS": 5.46, "r²SCAN": 4.36}, {"member": "50%: interstitial H, 2.2 Å into the Al₀.₅Ga₀.₅N from interface 1, the Ga face, (0001), of GaN under Al₀.₅Ga₀.₅N (started beside N161), from the valence edge of GaN", "HSE06": 4.89, "HISS": 5.37, "r²SCAN": 4.3}], "agreement": {"margin": 0.05, "all methods": {"on_each_member's_sign": {"agree": 2, "disagree": 0}, "on_each_pair's_order": {"agree": 1, "disagree": 0}}, "HISS against HSE06": {"on_each_member's_sign": {"agree": 2, "disagree": 0}, "on_each_pair's_order": {"agree": 1, "disagree": 0}, "mean_difference": 0.49, "mean_absolute_difference_as_percent_of_the_mean_size": 9.9, "mean_absolute_difference_in_changes_between_members_as_percent_of_their_mean_size": 28.6}, "r²SCAN against HSE06": {"on_each_member's_sign": {"agree": 2, "disagree": 0}, "on_each_pair's_order": {"agree": 1, "disagree": 0}, "mean_difference": -0.595, "mean_absolute_difference_as_percent_of_the_mean_size": 12.1, "mean_absolute_difference_in_changes_between_members_as_percent_of_their_mean_size": 14.3}}}, {"quantity": "the formation energy of charge 0, in eV, with atoms exchanged with their elements", "methods_and_checks": ["Plane-wave PAW DFT, with waves that fade out about a cutoff of 510 eV and end at 561, the one k-point (¼, ¼, ¼) and 0.01 eV of Gaussian smearing. The meta-GGA r²SCAN and the screened hybrid HSE06 each relaxed all the atoms, at a fixed lattice. Each cell is a periodic stack of 200 to 350 atoms or so, and a charge's images are corrected for in a model of layered dielectrics. Each charge has the lowest form that a search found near that site with the charge kept at the defect. Where a level lies outside the stack's gap, one of its charges is only metastable, and may lie several eV over a form that gives its carrier to the bands. A layer's band edges are calculated apart, in the same functional on a k-mesh, and lined up by the potential at its inner atoms. They are the bulk material's, and lack a thin layer's confinement, though a monolayer's are those of the lone sheet. A crystal's have r²SCAN's shift from spin–orbit coupling, which nothing else has, and a glass's lie in the tails of its bands. Against 10 measured levels of dangling bonds at Si and SiC under SiO₂, HSE06 was 0.58 eV off on average (28% of the gap). That failed our check, as it did no better between like cases than predicting no change. On Si its +1/0 levels were on average 0.31 eV too low (28%), and its 0/−1 levels 0.13 eV too high (12%). On SiC those of a C adatom over a second-layer C, which may not be the measured centre, were 2.01 eV too high (62%). Against 46 measured levels of main-group defects in bulk crystals, placed in the middle of such stacks' channels, HSE06 gave a value for 43, and was 0.13 eV off on average (7% of the gap). That missed our marks, but beat predicting no change between like cases. Against 24 measured levels of transition metals placed likewise, HSE06 was 0.18 eV off on average (13% of the gap). That passed our check. Against 7 measured valence offsets of heterojunctions, HSE06 was 0.12 eV off on average (23% of their size). That missed our marks, but beat predicting no change between like cases. HSE06's isotropic hyperfine couplings were a median of 22% from 9 measured ones. That missed our marks, but beat predicting no change between like cases."], "members": [{"member": "25%: interstitial H, 2.5 Å into the Al₀.₂₅Ga₀.₇₅N from interface 1, the Ga face, (0001), of GaN under Al₀.₂₅Ga₀.₇₅N (started beside N161), from the valence edge of GaN", "HSE06": 3.0, "HISS": 3.11, "r²SCAN": 2.92}, {"member": "50%: interstitial H, 2.4 Å into the Al₀.₅Ga₀.₅N from interface 1, the Ga face, (0001), of GaN under Al₀.₅Ga₀.₅N (started beside N161), from the valence edge of GaN", "HSE06": 2.98, "HISS": 3.1, "r²SCAN": 2.91}], "agreement": {"margin": 0.05, "all methods": {"on_each_member's_sign": {"agree": 2, "disagree": 0}, "on_each_pair's_order": {"agree": 0, "disagree": 0, "too_close_to_tell": 1}}, "HISS against HSE06": {"on_each_member's_sign": {"agree": 2, "disagree": 0}, "on_each_pair's_order": {"agree": 0, "disagree": 0, "too_close_to_tell": 1}, "mean_difference": 0.115, "mean_absolute_difference_as_percent_of_the_mean_size": 3.8, "mean_absolute_difference_in_changes_between_members_as_percent_of_their_mean_size": null}, "r²SCAN against HSE06": {"on_each_member's_sign": {"agree": 2, "disagree": 0}, "on_each_pair's_order": {"agree": 0, "disagree": 0, "too_close_to_tell": 1}, "mean_difference": -0.075, "mean_absolute_difference_as_percent_of_the_mean_size": 2.5, "mean_absolute_difference_in_changes_between_members_as_percent_of_their_mean_size": null}}}, {"quantity": "the level +1/0, in eV over the valence edge that each member names", "methods_and_checks": ["Plane-wave PAW DFT, with waves that fade out about a cutoff of 510 eV and end at 561, the one k-point (¼, ¼, ¼) and 0.01 eV of Gaussian smearing. The meta-GGA r²SCAN and the screened hybrid HSE06 each relaxed all the atoms, at a fixed lattice. Each cell is a periodic stack of 200 to 350 atoms or so, and a charge's images are corrected for in a model of layered dielectrics. Each charge has the lowest form that a search found near that site with the charge kept at the defect. Where a level lies outside the stack's gap, one of its charges is only metastable, and may lie several eV over a form that gives its carrier to the bands. A layer's band edges are calculated apart, in the same functional on a k-mesh, and lined up by the potential at its inner atoms. They are the bulk material's, and lack a thin layer's confinement, though a monolayer's are those of the lone sheet. A crystal's have r²SCAN's shift from spin–orbit coupling, which nothing else has, and a glass's lie in the tails of its bands. Against 10 measured levels of dangling bonds at Si and SiC under SiO₂, HSE06 was 0.58 eV off on average (28% of the gap). That failed our check, as it did no better between like cases than predicting no change. On Si its +1/0 levels were on average 0.31 eV too low (28%), and its 0/−1 levels 0.13 eV too high (12%). On SiC those of a C adatom over a second-layer C, which may not be the measured centre, were 2.01 eV too high (62%). Against 46 measured levels of main-group defects in bulk crystals, placed in the middle of such stacks' channels, HSE06 gave a value for 43, and was 0.13 eV off on average (7% of the gap). That missed our marks, but beat predicting no change between like cases. Against 24 measured levels of transition metals placed likewise, HSE06 was 0.18 eV off on average (13% of the gap). That passed our check. Against 7 measured valence offsets of heterojunctions, HSE06 was 0.12 eV off on average (23% of their size). That missed our marks, but beat predicting no change between like cases. HSE06's isotropic hyperfine couplings were a median of 22% from 9 measured ones. That missed our marks, but beat predicting no change between like cases."], "members": [{"member": "25%: interstitial H, in charge +1, 0.2 Å into the Al₀.₂₅Ga₀.₇₅N from interface 1, the Ga face, (0001), of GaN under Al₀.₂₅Ga₀.₇₅N; in charge 0, 2.5 Å into the Al₀.₂₅Ga₀.₇₅N from interface 1, the Ga face, (0001), of GaN under Al₀.₂₅Ga₀.₇₅N (started beside N161), from the valence edge of GaN", "note": "In HSE06 these two charges are never the lowest together.", "HSE06": 3.62, "HISS": 4.2, "TASK": 3.32, "r²SCAN": 2.94}, {"member": "50%: interstitial H, in charge +1, 0.2 Å into the Al₀.₅Ga₀.₅N from interface 1, the Ga face, (0001), of GaN under Al₀.₅Ga₀.₅N; in charge 0, 2.4 Å into the Al₀.₅Ga₀.₅N from interface 1, the Ga face, (0001), of GaN under Al₀.₅Ga₀.₅N (started beside N161), from the valence edge of GaN", "note": "In HSE06 these two charges are never the lowest together.", "HSE06": 3.66, "HISS": 4.24, "TASK": 3.35, "r²SCAN": 2.98}], "agreement": {"margin": 0.05, "HISS against HSE06": {"on_each_member's_sign": {"agree": 2, "disagree": 0}, "on_each_pair's_order": {"agree": 0, "disagree": 0, "too_close_to_tell": 1}, "mean_difference": 0.58, "mean_absolute_difference_as_percent_of_the_mean_size": 15.9, "mean_absolute_difference_in_changes_between_members_as_percent_of_their_mean_size": null}, "TASK against HSE06": {"on_each_member's_sign": {"agree": 2, "disagree": 0}, "on_each_pair's_order": {"agree": 0, "disagree": 0, "too_close_to_tell": 1}, "mean_difference": -0.305, "mean_absolute_difference_as_percent_of_the_mean_size": 8.4, "mean_absolute_difference_in_changes_between_members_as_percent_of_their_mean_size": null}, "r²SCAN against HSE06": {"on_each_member's_sign": {"agree": 2, "disagree": 0}, "on_each_pair's_order": {"agree": 0, "disagree": 0, "too_close_to_tell": 1}, "mean_difference": -0.68, "mean_absolute_difference_as_percent_of_the_mean_size": 18.7, "mean_absolute_difference_in_changes_between_members_as_percent_of_their_mean_size": null}}}, {"quantity": "the level +1/−1, in eV over the valence edge that each member names", "methods_and_checks": ["Plane-wave PAW DFT, with waves that fade out about a cutoff of 510 eV and end at 561, the one k-point (¼, ¼, ¼) and 0.01 eV of Gaussian smearing. The meta-GGA r²SCAN and the screened hybrid HSE06 each relaxed all the atoms, at a fixed lattice. Each cell is a periodic stack of 200 to 350 atoms or so, and a charge's images are corrected for in a model of layered dielectrics. Each charge has the lowest form that a search found near that site with the charge kept at the defect. Where a level lies outside the stack's gap, one of its charges is only metastable, and may lie several eV over a form that gives its carrier to the bands. A layer's band edges are calculated apart, in the same functional on a k-mesh, and lined up by the potential at its inner atoms. They are the bulk material's, and lack a thin layer's confinement, though a monolayer's are those of the lone sheet. A crystal's have r²SCAN's shift from spin–orbit coupling, which nothing else has, and a glass's lie in the tails of its bands. Against 10 measured levels of dangling bonds at Si and SiC under SiO₂, HSE06 was 0.58 eV off on average (28% of the gap). That failed our check, as it did no better between like cases than predicting no change. On Si its +1/0 levels were on average 0.31 eV too low (28%), and its 0/−1 levels 0.13 eV too high (12%). On SiC those of a C adatom over a second-layer C, which may not be the measured centre, were 2.01 eV too high (62%). Against 46 measured levels of main-group defects in bulk crystals, placed in the middle of such stacks' channels, HSE06 gave a value for 43, and was 0.13 eV off on average (7% of the gap). That missed our marks, but beat predicting no change between like cases. Against 24 measured levels of transition metals placed likewise, HSE06 was 0.18 eV off on average (13% of the gap). That passed our check. Against 7 measured valence offsets of heterojunctions, HSE06 was 0.12 eV off on average (23% of their size). That missed our marks, but beat predicting no change between like cases. HSE06's isotropic hyperfine couplings were a median of 22% from 9 measured ones. That missed our marks, but beat predicting no change between like cases."], "members": [{"member": "25%: interstitial H, in charge +1, 0.2 Å into the Al₀.₂₅Ga₀.₇₅N from interface 1, the Ga face, (0001), of GaN under Al₀.₂₅Ga₀.₇₅N; in charge −1, 2.3 Å into the Al₀.₂₅Ga₀.₇₅N from interface 1, the Ga face, (0001), of GaN under Al₀.₂₅Ga₀.₇₅N (started beside N161), from the valence edge of GaN", "HSE06": 2.79, "HISS": 3.27, "TASK": 2.37, "r²SCAN": 2.19}, {"member": "50%: interstitial H, in charge +1, 0.2 Å into the Al₀.₅Ga₀.₅N from interface 1, the Ga face, (0001), of GaN under Al₀.₅Ga₀.₅N; in charge −1, 2.2 Å into the Al₀.₅Ga₀.₅N from interface 1, the Ga face, (0001), of GaN under Al₀.₅Ga₀.₅N (started beside N161), from the valence edge of GaN", "HSE06": 2.78, "HISS": 3.26, "TASK": 2.35, "r²SCAN": 2.19}], "agreement": {"margin": 0.05, "HISS against HSE06": {"on_each_member's_sign": {"agree": 2, "disagree": 0}, "on_each_pair's_order": {"agree": 0, "disagree": 0, "too_close_to_tell": 1}, "mean_difference": 0.48, "mean_absolute_difference_as_percent_of_the_mean_size": 17.2, "mean_absolute_difference_in_changes_between_members_as_percent_of_their_mean_size": null}, "TASK against HSE06": {"on_each_member's_sign": {"agree": 2, "disagree": 0}, "on_each_pair's_order": {"agree": 0, "disagree": 0, "too_close_to_tell": 1}, "mean_difference": -0.425, "mean_absolute_difference_as_percent_of_the_mean_size": 15.3, "mean_absolute_difference_in_changes_between_members_as_percent_of_their_mean_size": null}, "r²SCAN against HSE06": {"on_each_member's_sign": {"agree": 2, "disagree": 0}, "on_each_pair's_order": {"agree": 0, "disagree": 0, "too_close_to_tell": 1}, "mean_difference": -0.595, "mean_absolute_difference_as_percent_of_the_mean_size": 21.4, "mean_absolute_difference_in_changes_between_members_as_percent_of_their_mean_size": null}}}, {"quantity": "the level 0/−1, in eV over the valence edge that each member names", "methods_and_checks": ["Plane-wave PAW DFT, with waves that fade out about a cutoff of 510 eV and end at 561, the one k-point (¼, ¼, ¼) and 0.01 eV of Gaussian smearing. The meta-GGA r²SCAN and the screened hybrid HSE06 each relaxed all the atoms, at a fixed lattice. Each cell is a periodic stack of 200 to 350 atoms or so, and a charge's images are corrected for in a model of layered dielectrics. Each charge has the lowest form that a search found near that site with the charge kept at the defect. Where a level lies outside the stack's gap, one of its charges is only metastable, and may lie several eV over a form that gives its carrier to the bands. A layer's band edges are calculated apart, in the same functional on a k-mesh, and lined up by the potential at its inner atoms. They are the bulk material's, and lack a thin layer's confinement, though a monolayer's are those of the lone sheet. A crystal's have r²SCAN's shift from spin–orbit coupling, which nothing else has, and a glass's lie in the tails of its bands. Against 10 measured levels of dangling bonds at Si and SiC under SiO₂, HSE06 was 0.58 eV off on average (28% of the gap). That failed our check, as it did no better between like cases than predicting no change. On Si its +1/0 levels were on average 0.31 eV too low (28%), and its 0/−1 levels 0.13 eV too high (12%). On SiC those of a C adatom over a second-layer C, which may not be the measured centre, were 2.01 eV too high (62%). Against 46 measured levels of main-group defects in bulk crystals, placed in the middle of such stacks' channels, HSE06 gave a value for 43, and was 0.13 eV off on average (7% of the gap). That missed our marks, but beat predicting no change between like cases. Against 24 measured levels of transition metals placed likewise, HSE06 was 0.18 eV off on average (13% of the gap). That passed our check. Against 7 measured valence offsets of heterojunctions, HSE06 was 0.12 eV off on average (23% of their size). That missed our marks, but beat predicting no change between like cases. HSE06's isotropic hyperfine couplings were a median of 22% from 9 measured ones. That missed our marks, but beat predicting no change between like cases."], "members": [{"member": "25%: interstitial H, in charge 0, 2.5 Å into the Al₀.₂₅Ga₀.₇₅N from interface 1, the Ga face, (0001), of GaN under Al₀.₂₅Ga₀.₇₅N; in charge −1, 2.3 Å into the Al₀.₂₅Ga₀.₇₅N from interface 1, the Ga face, (0001), of GaN under Al₀.₂₅Ga₀.₇₅N (started beside N161), from the valence edge of GaN", "note": "In HSE06 these two charges are never the lowest together.", "HSE06": 1.96, "HISS": 2.34, "TASK": 1.41, "r²SCAN": 1.44}, {"member": "50%: interstitial H, in charge 0, 2.4 Å into the Al₀.₅Ga₀.₅N from interface 1, the Ga face, (0001), of GaN under Al₀.₅Ga₀.₅N; in charge −1, 2.2 Å into the Al₀.₅Ga₀.₅N from interface 1, the Ga face, (0001), of GaN under Al₀.₅Ga₀.₅N (started beside N161), from the valence edge of GaN", "note": "In HSE06 these two charges are never the lowest together.", "HSE06": 1.91, "HISS": 2.27, "TASK": 1.35, "r²SCAN": 1.39}], "agreement": {"margin": 0.05, "HISS against HSE06": {"on_each_member's_sign": {"agree": 2, "disagree": 0}, "on_each_pair's_order": {"agree": 0, "disagree": 0, "too_close_to_tell": 1}, "mean_difference": 0.37, "mean_absolute_difference_as_percent_of_the_mean_size": 19.1, "mean_absolute_difference_in_changes_between_members_as_percent_of_their_mean_size": 40.0}, "TASK against HSE06": {"on_each_member's_sign": {"agree": 2, "disagree": 0}, "on_each_pair's_order": {"agree": 0, "disagree": 0, "too_close_to_tell": 1}, "mean_difference": -0.555, "mean_absolute_difference_as_percent_of_the_mean_size": 28.7, "mean_absolute_difference_in_changes_between_members_as_percent_of_their_mean_size": 20.0}, "r²SCAN against HSE06": {"on_each_member's_sign": {"agree": 2, "disagree": 0}, "on_each_pair's_order": {"agree": 0, "disagree": 0, "too_close_to_tell": 1}, "mean_difference": -0.52, "mean_absolute_difference_as_percent_of_the_mean_size": 26.9, "mean_absolute_difference_in_changes_between_members_as_percent_of_their_mean_size": 0.0}}}]}